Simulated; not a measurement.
{"material": "amorphous Ge₂₈Sn₁₁Te₆₁", "family": "selector and phase-change alloys", "design": {"base": "Te", "second": "Sn", "second_percent": 11, "third": "Ge", "third_percent": 28, "fourth": null, "fourth_percent": 0}, "nominal_atomic_percent": {"Ge": 28.0, "Sn": 11.0, "Te": 61.0}, "method": "One cell of this glass, which learned potentials quenched from the melt and DFT then relaxed. One cell's values scatter about the glass's. The melts were cooled under a load, which was chosen to bring six trial glasses near their measured densities. So fast a quench leaves more disorder than a real glass has, and the composition may really crystallise or unmix. VASP then calculated the cells in r²SCAN+rVV10 at one k-point, without spin. A cell counts as relaxed if no force is over 0.15 eV/Å. A learned potential proposes how the ions follow a strain or a field, and directions in which it slides are pinned. That can leave one cell's modulus a fifth too high. The moduli are Voigt's averages, an upper bound. Neighbours are counted within 0.4 Å of the sum of their covalent radii but not across four-membered rings, and their means are over the atoms. The mean bond length averages each kind of bond's median. The formation energy is from the elements' crystals and molecules, whose runs had their own cutoff and k-meshes, with no correction. The electrons' responses are plain r²SCAN's. The spectrum is of independent electrons on a finer mesh, with the empty bands raised by HSE06's shift. Tauc's line is fitted where α is 100,000 to 400,000 per cm. The index is at 1550 nm, from that spectrum alone. The index leaves out the defects' absorption, below the Tauc gap or under 0.25 eV in r²SCAN. A nearly gapless cell's index can be a fifth from the others'.", "check_against_measurements": {"summary": "Against measurements on chalcogenide films and glasses, this method's mean error, and its root-mean-square error in a change, were: density 3% low and 4% (32 cases, and 1 with no value); Young's modulus 14% low and 20% (32 cases); index 7% high and 11% (18 cases); dielectric constant κ 4% high and 24% (8 cases, and 2 with no value); Tauc gap 22% low and 29% (27 cases). Over amorphous materials of all sorts, they were 1% high and 2% for 50 bond lengths, and 1% high and 13% for 53 coordination numbers. Between like materials the Tauc gap did no better than predicting no change. There were too few cases to judge dielectric constant κ. No formation energy or thermal conductivity was compared.", "properties": {"density": {"bar": "met", "least_change_taken_as_resolved": "10%"}, "Young's modulus": {"bar": "missed, with an error in a change of 20%, against a bar of 13% and 44% for predicting no change", "least_change_taken_as_resolved": "22%"}, "refractive index": {"bar": "missed, with an error in a change of 11%, against a bar of 3.5% and 22% for predicting no change", "least_change_taken_as_resolved": "13%"}, "mean bond length": {"bar": "missed, with an error in a change of 2.7% among films, against a bar of 2% and 22% for predicting no change", "least_change_taken_as_resolved": "4%"}, "mean coordination number": {"bar": "missed, with an error in a change of 13% (15% among films), against a bar of 10% and 69% for predicting no change", "least_change_taken_as_resolved": "17%"}}, "failed": {"Tauc gap, between like materials": "an error in a change of 29%, against a bar of 9% and 24% for predicting no change"}}, "atoms_in_the_cell": {"Ge": 28, "Sn": 11, "Te": 61}, "density_g_per_cm3": 5.64, "youngs_modulus_gpa": 22.386, "mean_coordination": 2.82, "mean_bond_length_angstrom": 2.773, "formation_energy_ev_per_atom": 0.002, "refractive_index": 4.786, "bulk_modulus_gpa": 19.235, "shear_modulus_gpa": 8.57, "hse06_gap_between_levels_at_gamma_ev": 0.511, "failures": ["It gave no response to a field. Its gap in r²SCAN is under 0.25 eV, which is too narrow for a finite field."], "structure_from_the_learned_potential": {"cubic_cell_side_angstrom": 14.726, "positions_angstrom": {"Ge": [[5.249, 8.121, 4.481], [9.29, 8.394, 11.682], [14.26, 13.217, 0.731], [12.773, 3.022, 3.859], [1.048, 7.995, 9.505], [5.315, 14.523, 4.691], [14.274, 10.859, 14.382], [0.084, 10.137, 10.544], [6.537, 8.905, 0.503], [1.748, 13.162, 5.769], [8.096, 12.111, 2.298], [6.726, 11.362, 12.382], [12.131, 5.449, 3.979], [3.62, 1.071, 7.572], [8.128, 12.419, 5.711], [6.885, 2.966, 6.913], [1.554, 12.654, 12.58], [6.323, 3.121, 3.061], [8.276, 0.641, 14.624], [11.336, 5.538, 11.953], [8.995, 12.364, 12.235], [3.368, 7.105, 7.225], [12.135, 7.191, 0.56], [13.233, 10.744, 2.89], [8.23, 5.373, 9.411], [4.663, 4.685, 9.749], [11.536, 0.433, 12.604], [0.304, 5.257, 12.791]], "Sn": [[0.377, 1.406, 12.232], [6.912, 13.586, 9.008], [3.249, 11.833, 2.121], [7.913, 2.067, 11.201], [9.595, 1.156, 4.289], [12.406, 4.039, 7.896], [5.947, 9.513, 8.841], [14.583, 10.649, 6.37], [14.62, 13.783, 9.274], [5.148, 3.261, 13.884], [3.959, 5.444, 1.768]], "Te": [[6.096, 11.754, 4.201], [2.089, 13.778, 0.198], [0.596, 2.726, 3.399], [13.546, 13.32, 3.266], [7.927, 0.207, 6.573], [1.698, 3.905, 9.052], [11.847, 10.243, 0.71], [3.66, 2.543, 1.49], [6.297, 5.678, 7.646], [13.541, 0.985, 14.641], [10.362, 5.954, 2.195], [0.956, 9.986, 2.301], [12.154, 1.729, 6.033], [0.631, 4.538, 6.529], [12.96, 1.721, 10.485], [8.407, 3.861, 4.755], [4.286, 13.306, 6.989], [6.895, 4.809, 1.026], [3.974, 9.562, 6.277], [9.499, 3.199, 8.798], [3.881, 6.454, 13.728], [9.802, 2.519, 13.482], [1.695, 11.413, 8.788], [2.452, 14.585, 11.071], [8.427, 11.17, 7.967], [1.269, 7.381, 13.919], [11.284, 1.915, 2.041], [0.668, 7.382, 6.902], [10.181, 12.644, 4.176], [7.267, 0.603, 2.367], [0.823, 5.017, 1.782], [2.526, 10.305, 12.429], [9.818, 7.421, 9.305], [4.224, 5.737, 4.713], [9.854, 13.245, 14.548], [2.202, 3.53, 12.403], [14.332, 5.861, 10.295], [5.858, 11.551, 0.083], [14.066, 7.093, 3.277], [2.752, 14.356, 3.58], [12.516, 12.538, 7.407], [10.745, 10.531, 11.689], [11.284, 6.193, 6.292], [6.735, 8.797, 11.844], [7.84, 8.119, 4.717], [13.657, 12.506, 12.09], [9.699, 6.804, 13.734], [12.257, 9.219, 4.703], [5.236, 1.766, 9.573], [12.869, 7.836, 11.864], [8.596, 9.362, 2.346], [4.393, 8.654, 2.11], [4.939, 11.917, 10.56], [0.999, 0.758, 7.037], [4.429, 2.501, 5.543], [6.135, 0.428, 13.194], [6.866, 5.079, 11.624], [3.576, 7.526, 10.026], [12.661, 10.027, 8.587], [12.867, 4.445, 13.964], [9.453, 14.226, 10.459]]}}, "structure_relaxed_by_dft": {"cubic_cell_side_angstrom": 14.851, "positions_angstrom": {"Ge": [[5.257, 8.156, 4.552], [9.333, 8.505, 11.835], [14.394, 13.352, 0.754], [12.945, 2.955, 3.826], [1.037, 8.136, 9.543], [5.418, 14.634, 4.769], [14.316, 10.977, 14.479], [0.057, 10.412, 10.625], [6.657, 8.943, 0.562], [1.733, 13.318, 5.646], [8.19, 11.991, 2.329], [6.769, 11.463, 12.467], [12.288, 5.389, 3.98], [3.629, 1.054, 7.696], [8.242, 12.505, 5.753], [7.014, 2.99, 7.056], [1.593, 12.893, 12.628], [6.427, 3.223, 3.212], [8.273, 0.735, 14.732], [11.38, 5.761, 12.159], [9.033, 12.534, 12.356], [3.351, 7.14, 7.257], [12.175, 7.191, 0.642], [13.405, 10.876, 2.92], [8.362, 5.45, 9.467], [4.807, 4.714, 9.715], [11.546, 0.511, 12.664], [0.202, 5.316, 12.915]], "Sn": [[0.24, 1.353, 12.352], [7.015, 13.523, 8.961], [3.266, 11.955, 1.867], [7.974, 2.032, 11.228], [9.633, 0.973, 4.297], [12.688, 3.903, 7.877], [5.842, 9.557, 8.932], [0.013, 10.614, 6.477], [14.718, 14.024, 9.19], [5.215, 3.383, 14.013], [3.929, 5.446, 1.808]], "Te": [[6.216, 11.809, 4.249], [2.06, 14.066, 0.114], [0.627, 2.633, 3.229], [13.87, 13.458, 3.347], [8.072, 0.178, 6.662], [1.55, 3.872, 9.441], [11.888, 10.539, 0.832], [3.794, 2.587, 1.534], [6.474, 5.825, 7.658], [13.51, 0.937, 14.775], [10.443, 5.776, 2.225], [0.934, 10.079, 2.067], [12.309, 1.633, 5.987], [0.79, 4.332, 6.736], [12.886, 2.077, 10.812], [8.613, 3.693, 4.886], [4.317, 13.415, 7.011], [6.899, 4.971, 1.14], [3.944, 9.617, 6.349], [9.669, 3.245, 8.991], [3.792, 6.533, 13.952], [9.832, 2.57, 13.508], [1.705, 11.661, 8.873], [2.417, 14.85, 11.053], [8.424, 11.112, 7.952], [1.19, 7.471, 13.994], [11.318, 1.769, 2.104], [0.662, 7.275, 6.955], [10.273, 12.637, 4.171], [7.29, 0.712, 2.359], [0.806, 4.971, 1.68], [2.561, 10.547, 12.628], [9.967, 7.513, 9.487], [4.062, 5.842, 4.74], [9.811, 13.454, 14.688], [2.066, 3.499, 12.676], [14.407, 5.978, 10.404], [5.969, 11.614, 0.08], [14.213, 7.054, 3.241], [2.937, 14.427, 3.528], [12.768, 12.603, 7.245], [10.791, 10.641, 11.953], [11.621, 6.139, 6.361], [6.767, 8.881, 11.91], [7.843, 8.038, 4.86], [13.828, 12.769, 12.116], [9.654, 6.958, 13.925], [12.547, 9.272, 4.75], [5.326, 1.766, 9.674], [13.016, 8.021, 12.096], [8.672, 9.257, 2.487], [4.504, 8.759, 2.168], [4.986, 12.113, 10.634], [0.996, 0.866, 6.892], [4.569, 2.458, 5.685], [6.154, 0.516, 13.271], [6.907, 5.103, 11.622], [3.591, 7.528, 10.059], [12.824, 10.177, 8.639], [12.86, 4.67, 14.227], [9.489, 14.315, 10.47]]}}, "run_times": ["melt and quench on a learned NEP in LAMMPS, and an anneal on PET-MAD-S 1.6, 6 runs (100 atoms): 833 to 1,293 s each on 4 vCPUs (AMD EPYC).", "r²SCAN+rVV10 relaxation in VASP, 6 runs (100 atoms): 770 to 3,527 s each on 16 vCPUs (AMD EPYC, Intel Xeon).", "r²SCAN response to a field in VASP, with no result, 3 runs: 52 to 130 s each on 16 vCPUs (AMD EPYC, Intel Xeon).", "r²SCAN+rVV10 elastic constants in VASP, 5 runs (100 atoms): 915 to 1,855 s each on 16 vCPUs (AMD EPYC, Intel Xeon).", "HSE06 levels in VASP, 4 runs (100 atoms): 188 to 293 s each on 16 vCPUs (AMD EPYC, Intel Xeon).", "r²SCAN optical spectrum in VASP, 4 runs (100 atoms): 393 to 864 s each on 16 vCPUs (AMD EPYC).", "r²SCAN response to a field in VASP (100 atoms): 2,706 s on 16 vCPUs (Intel Xeon).", "r²SCAN+rVV10 force constants in VASP (100 atoms): 825 s on 16 vCPUs (AMD EPYC).", "r²SCAN+rVV10 elastic constants in VASP, with no result: 1,502 s on 16 vCPUs (AMD EPYC)."]}